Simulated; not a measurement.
{"formula": "Li2GeO3", "space_group": "Cmc2_1", "property": "relaxed structure and ground state", "method": {"name": "r²SCANh", "program": "dft", "in_general": "The crystal is relaxed with density functional theory in a plane-wave PAW code, using r²SCANh, a hybrid of r²SCAN with a tenth of exact exchange, with spin. DFT starts from a learned potential's guess (PET-MAD or PET-OMat) where that lies near the starting structure, and from the starting structure too where the guess goes far. A few collinear magnetic orders are tried wherever a moment survives, and the relaxation keeps the starting symmetry unless such an order lowers it. All this is at 0 K, for perfectly ordered crystals, without zero-point energy, spin–orbit coupling, a Hubbard U or long-range dispersion forces. Here r²SCAN relaxes each crystal first and searches its magnetic orders. r²SCANh then relaxes it again on a coarser k-mesh, and its energy is corrected to the usual mesh by the change that r²SCAN shows between the two. That leaves an error of about 2 meV per atom in an insulator, and up to 20 in a metal. Where both functionals give a crystal no moments and a gap of over 0.15 eV, and r²SCAN shows that the coarser mesh displaces its structure, that is corrected in the same way."}, "values": {"volume_Å3_per_atom": 10.47, "density_g_per_cm3": 3.56, "formation_energy_eV_per_atom": -2.139, "band_gap_eV": 5.48, "least_direct_gap_eV": 5.57, "magnetic_order": "none"}, "structure": {"cell": {"a": 9.563, "b": 5.435, "c": 4.835}, "sites": [["Li", "8b", 0.1757, 0.158, 0], ["Ge", "4a", 0, 0.3209, 0.4915], ["O", "4a", 0, 0.3662, 0.8619], ["O", "8b", 0.153, 0.1815, 0.3977]], "relaxed_in": "r²SCANh", "starting_structure": "a measured one from the Crystallography Open Database", "before_relaxation": {"space_group": "Cmc2_1", "cell": {"a": 9.634, "b": 5.481, "c": 4.843}, "sites": [["Li", "8b", 0.1758, 0.156, 0], ["Ge", "4a", 0, 0.3218, 0.4847], ["O", "4a", 0, 0.3685, 0.855], ["O", "8b", 0.1522, 0.1827, 0.3933]]}}, "measured": ["Measured at an unlisted temperature: a = 9.634 Å, b = 5.481 Å and c = 4.843 Å (Zeitschrift für Kristallographie 154, 77, 1981; COD 8103600). The relaxed volume is 1.7% smaller. In the measured cell, the relaxed fractional coordinates put every atom within 0.03 Å of its measured place."], "notes_on_the_results": {"notes": ["Relaxed Li₂GeO₃: space group Cmc2_1, 12 atoms in the primitive cell, 10.47 Å³ per atom, 3.56 g/cm³", "Neighbours: Li has 4 O (2 at 1.92, 1 at 1.94 and 1 at 2.13 Å) [LiO₄ tetrahedron, uneven bonds, angles 101 to 118°]. Ge has 4 O (2 at 1.71 and 2 at 1.81 Å) [GeO₄ tetrahedron, angles 102 to 118°]. O1 has 2 Ge at 1.81 Å (118° apart) and 2 Li at 2.13 Å. O2 has 1 Ge at 1.71 Å and 3 Li (2 at 1.92 and 1 at 1.94 Å). The shortest Li–Li distance is 2.97 Å, Li–Ge 3.04 Å and Ge–Ge 3.10 Å.", "Formation energy: −2.139 eV per atom, from bcc Li (space group Im-3m), Ge (space group Fd-3m) and O₂ molecules.", "Magnetism: no moments.", "r²SCAN had relaxed the crystal to 10.56 Å³ per atom.", "Band gap (r²SCANh): 5.48 eV, indirect, from the zone-boundary point k = (0, 0, 0.5) to Γ. The least direct gap is 5.57 eV, at Γ. On this structure r²SCAN's gap is 4.56 eV, and its least direct gap is 4.66 eV. Here k is in the reciprocal axes of the conventional cell."]}, "run_times": {"this_calculation": ["r²SCAN single point, 4 runs (12 atoms): from 12 s (36 k-points) to 36 s (300 k-points) on 4 vCPUs (Intel Xeon), summing to 1.7 min.", "r²SCAN relaxation (12 atoms, 96 k-points, 5 steps): 36 s on 4 vCPUs (Intel Xeon).", "r²SCANh relaxation (12 atoms, 36 k-points, 4 steps): 40 s on 16 vCPUs (Intel Xeon).", "r²SCAN single point with band energies, 3 runs (12 atoms, 96 k-points): from 16 s (bands at 17 k-points) to 38 s (bands at 101 k-points) on 4 vCPUs (Intel Xeon), summing to 74 s.", "r²SCANh single point with band energies (12 atoms, 48 k-points, bands at 3 k-points): 51 s on 16 vCPUs (Intel Xeon).", "Together these used 38 vCPU-minutes."]}}